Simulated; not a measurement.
{"formula": "MoMnPd4", "space_group": "P4/mmm", "property": "altermagnetism and spin splitting", "method": {"name": "r²SCAN", "program": "dft", "known_error": "Its classing of a given order agreed with a second analysis for all 137 antiferromagnets in our tests, so it is as sure as the calculated order and structure."}, "notes": ["In the calculated order, spins are opposed in all of the Mn–Mn pairs at 2.77 Å and in none at 3.92 Å. The real crystal's pattern can be another.", "The remaining notes are on the crystal's structure and ground state.", "r²SCAN can give a metal moments that are too large, or that the real one lacks, and can choose the wrong order."], "structure": {"cell": {"a": 2.772, "c": 11.565}, "sites": [["Mo", "1a", 0, 0, 0], ["Mn", "1d", 0.5, 0.5, 0.5], ["Pd", "2g", 0, 0, 0.3425], ["Pd", "2h", 0.5, 0.5, 0.1655]], "relaxed_in": "r²SCAN", "starting_structure": "a calculated one from the Alexandria database"}, "values": {"is_altermagnet": false, "largest_spin_moment_within_a_sphere_μB": 4.04}, "ground_state": {"method": "r²SCAN", "program": "dft", "energy_above_hull_meV_per_atom": 16, "magnetic_order": "antiferromagnetic"}, "notes_on_the_results": {"notes": ["It isn't an altermagnet, since a translation takes one spin's atoms to the other's, which makes the two spins' bands the same at every k-point. None of the orders that were searched is one."]}}